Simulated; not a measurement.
{"fragment": "Cu(CH3N(CH3)CH2C(CH3)O)", "formula": "CuC5H11NO", "face": "θ-CuAl₂(001)", "about": "Part of a network of reactions for the thermal atomic layer deposition of CuAl2 on itself. The slab was cut from the crystal at rev-vdW-DF2's lattice (a = 6.044, c = 4.870 Å), and is 7.1 Å thick, with its lowest 55% of atoms held and Al outermost. In rev-vdW-DF2 it had the lowest surface energy of 29 endings of 9 low-index faces that aren't polar, each in its smallest cell, at chemical potentials midway between those of the film's equilibria with its two neighbouring solids. In rev-vdW-DF2's tests of this slab with Cl, CO and an adatom, a finer k-mesh than the energies' moved an energy of adsorption by up to 0.07 eV (5.8%), a wider cell (where the site was the same) by 0.02 eV (1.8%), and more held layers by 0.10 eV (8.0%), where the percentages are of those energies' mean size. The film is taken to be this form of the crystal, though it may grow in another, or be amorphous.", "method": "Plane-wave PAW DFT. rev-vdW-DF2 made the structures and vibrations, from starts that learned potentials proposed, and r²SCAN+rVV10, optB88-vdW and RPBE are single points on those structures. optB88-vdW is close kin to rev-vdW-DF2, so their agreement shows little, and RPBE has no dispersion, so it binds large fragments too weakly. A star marks what is adsorbed. Each fragment is alone in its cell on a clean face, where a film that grows is crowded and rough. Energies are electronic, with no zero-point energy unless they say so. The slab is Al64Cu24, with its lowest 48 atoms held, in a cell of 1.46 nm² by 25 Å, with a dipole correction. Its k-mesh is 3×3 for structures and 3×3 for energies, which are extrapolated from a Gaussian smearing of 0.2 eV. Each energy had a search for lower electronic states. rev-vdW-DF2's also tested for a magnet, and the other methods have spin only where it found one. Free molecules and solids were relaxed in rev-vdW-DF2 too, in cells and meshes of their own, and each method has one cutoff for them and the slab. Atoms count as bonded within 1.22 times the sum of their covalent radii plus 0.1 Å, and hollows of different stacking aren't told apart. Wavenumbers are with the slab held still, so by the reduced mass the stretch of a bond to one of its atoms is too low, by up to about half where that atom is much the lighter.", "search": "The learned potential PET-MAD relaxed 112 starts, which were made by docking it at random sites. It then tried 96 changes to the lowest. Another learned potential relaxed 144 more starts. DFT relaxed 5 of the proposed structures.", "known_errors": ["Against 9 binding energies of H, O and small molecules on Ru, Rh and Ir, derived from measurements, the mean absolute error was 0.33 eV (29% of the mean size) in rev-vdW-DF2, 0.49 (43%) in r²SCAN+rVV10, 0.33 (29%) in optB88-vdW and 0.29 (25%) in RPBE. In rev-vdW-DF2, all of them were too strong. RPBE's error is mostly that of NH₃ and two alkanes, which it binds too weakly or not at all. In rev-vdW-DF2, 7 differences between them of over 0.2 eV (0.61 on average) were 25% off, and 100% had the right sign. So rev-vdW-DF2 missed our pass mark (0.2 eV and 25%, with differences under 50% off and 85% right in sign). Trends between faces are barely tested. No measured case had a halogen, a precursor or a large ligand, or was on Mo or a compound.", "In all 26 whole reactions that were checked against tabulated enthalpies (of metal halides, carbonyls and RuO₄), all four methods put the way from the gaseous precursor to the film too far uphill, by a mean 1.6 to 1.9 eV a molecule (47% to 57% of the mean size). Their spread doesn't show this error, and how it's shared among the steps is unknown.", "A random 75 early fragments were searched again, about three times as hard and from another seed. In rev-vdW-DF2 that found a state over 0.1 eV lower (3% of a mean formation energy) in 6 of them, by at most 0.8 eV. The larger ones among them had had about 50 to 65 starts on PET-MAD, where later ones have 112."], "formation_energy_eV": {"reaction": "Cu(solid) + 5 CH4(g) + H2O(g) + NH3(g) → Cu(CH3N(CH3)CH2C(CH3)O)* + 7 H2(g)", "rev-vdW-DF2": 3.24, "r²SCAN+rVV10": 3.72, "optB88-vdW": 3.04, "RPBE": 5.51, "range": "2.47 eV, 64% of their mean size (0.68 eV without RPBE)", "signs": "agree"}, "in_rev-vdW-DF2": {"bonded": "Cu to 4 Al and 1 Cu; C to 1 Al; O to 2 Al", "bonds_to_the_slab_Å": {"Cu1–Cu(s)": [2.33], "Cu1–Al(s)": [2.44, 2.47, 2.68, 2.73], "C6–Al(s)": [2.14], "O7–Al(s)": [1.88, 1.93]}, "own_bonds_Å": {"C2–C6": 1.52, "C6–O7": 1.53, "C6–C8": 1.54, "Cu1–N11": 2.0, "C8–N11": 1.49, "N11–C12": 1.48, "N11–C16": 1.48}, "bader_charge_e": -2.17, "bader_charges_e": {"Cu1": -0.57, "C2": 0.01, "C6": -0.19, "O7": -1.44, "C8": 0.29, "N11": -0.94, "C12": 0.29, "C16": 0.3}, "work_function_eV": {"clean": 4.06, "with_it": 3.21}, "d_band_centre_of_the_bonded_atoms_when_clean_eV": -3.8, "largest_move_of_a_slab_atom_Å": 0.53, "wavenumbers_cm-1": "64 92 103 116 124 141 170 203 240 247 256 278 295 301 331 371 445 451 497 536 562 681 844 893 901 982 1003 1019 1070 1085 1106 1137 1168 1223 1280 1335 1349 1387 1409 1415 1421 1425 1429 1438 1448 1450 2866 2886 2889 2894 2952 2962 2983 2988 3002 3031 3041", "poses_and_their_eV_above_it_on_the_structures_mesh": [["Cu to 4 Al and 1 Cu; C to 1 Al; O to 2 Al", 0.0], ["Cu to 4 Al and 2 Cu; C to 1 Al; O to 2 Al", 0.04], ["Cu to 4 Al and 1 Cu; C to 1 Al; O to 2 Al", 0.07], ["Cu to 4 Al and 2 Cu; C to 1 Al; O to 2 Al", 0.08], ["Cu to 4 Al and 1 Cu; C to 1 Al; O to 1 Al", 0.26]], "structure_Å": "Cu1 0.00 0.00 1.24; C2 3.59 2.22 2.75; H3 4.31 1.65 3.36; H4 4.16 2.81 2.01; H5 3.07 2.94 3.40; C6 2.56 1.31 2.09; O7 3.34 0.32 1.22; C8 1.91 0.47 3.21; H9 2.32 -0.55 3.17; H10 2.18 0.89 4.20; N11 0.43 0.35 3.17; C12 -0.19 1.61 3.65; H13 -1.28 1.54 3.55; H14 0.16 2.45 3.03; H15 0.08 1.78 4.70; C16 -0.01 -0.77 4.03; H17 0.30 -0.59 5.08; H18 0.42 -1.71 3.67; H19 -1.11 -0.84 4.00; Cu(s) 0.38 0.25 -1.04; Al(s) 1.47 2.18 0.47; Al(s) 2.28 -0.87 0.13; Al(s) -1.80 1.19 0.03; Al(s) -0.62 -2.03 0.04; Al(s) 4.38 1.14 -0.10"}, "run_times": ["a search for a fragment's poses with the learned potential PET-MAD (107 atoms): 711 s on 16 vCPUs (AMD EPYC).", "relaxations with a learned potential, and not DFT (107 atoms): 34 s on one shared H100.", "rev-vdW-DF2 relaxation of a slab, 5 runs (107 atoms): 151 to 307 s each on 32 vCPUs (AMD EPYC, Intel Xeon).", "rev-vdW-DF2 relaxation of a slab (88 atoms): 45 s on 16 vCPUs (AMD EPYC).", "rev-vdW-DF2 single point on a slab, with a search for lower electronic states, 4 runs (88 to 107 atoms): 29 to 310 s each on 16 vCPUs (AMD EPYC).", "r²SCAN+rVV10 single point on a slab, with a search for lower electronic states, 2 runs (88 to 107 atoms): 112 to 143 s each on 16 vCPUs (AMD EPYC).", "optB88-vdW single point on a slab, with a search for lower electronic states, 2 runs (88 to 107 atoms): 32 to 46 s each on 16 vCPUs (AMD EPYC).", "RPBE single point on a slab, with a search for lower electronic states, 2 runs (88 to 107 atoms): 34 to 40 s each on 16 vCPUs (AMD EPYC).", "rev-vdW-DF2 force constants of an adsorbate by finite differences in the DFT code, 4 runs (107 atoms): 714 to 1,154 s each on 16 vCPUs (AMD EPYC)."]}